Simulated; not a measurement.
{"material": "amorphous Lu₀.₉Si₀.₁O₁.₅₅ on Ge", "family": "amorphous insulators on silicon, germanium and other cubic channels", "design": {"channel": "Ge", "host": "Lu", "guest": "Si", "share": 0.1, "nitrogen": 0}, "what": "one periodic stack of amorphous Lu₀.₉Si₀.₁O₁.₅₅ and Ge(001), with two interfaces", "formula": "Lu44Ge88O92Si5", "method": "A stack is periodic, with two abrupt interfaces on Ge(001), and has no native oxide, interlayer, hydrogen or fixed charge. The insulator has just enough extra anions to take the electrons of the faces' cut bonds. The insulator was melted and quenched between the faces by the learned potential PET-MAD, with every mass set to 25 u, under restraints that keep the channel whole, its back bonds free of anions, the anions apart and the film unpolarised. Then r²SCAN relaxed it for up to about eight steps at one k-point, with the channel's inner planes held, and lined up the two sides by the potentials at their atoms. The insulator's edges are medians over 6 cells of the glass alone, which PET-MAD quenched and r²SCAN relaxed. They are from PBE0 with 1/ε∞ of exact exchange, in one snapshot of PET-MAD's zero-point and 300 K vibrations. The channel's edges are HSE06's at r²SCAN's lattice, with the valence edge raised as spin–orbit coupling raises r²SCAN's. The code is our DFT code, but for the channel's lattice and spin–orbit shift and the glass's ε∞, which are VASP's.", "check_against_measurements": {"summary": "This method failed its check, against internal photoemission from one group on 12 channels and photoemission from seven groups on silicon. Between channels, a change in the insulator's conduction edge over the channel's valence edge was 0.68 eV off (root mean square), where 0.5 was allowed and predicting no change gives 0.70. A change of insulator was 0.69 eV off for electrons, against 0.64, and 0.87 for holes, against 0.92. Without silica, both were about twice as far off as predicting no change. Against internal photoemission, the conduction edges of insulators other than silica lay 0.5 eV too low on silicon, on average, and 0.5 eV too high on germanium. Barriers for holes were 0.7 eV too high on average, and Al₂O₃'s and HfO₂'s on silicon 0.9 to 2.3 eV too high. Nine of the alloy channels weren't compared, SiGe among them. The channel's gap, which the barrier for electrons subtracts, is unchecked, as are the density, the permittivity and the bonds.", "properties": {}}, "caveats": ["The potential feels no long-range field, and it sets where the ions near the interface end up, and so the interface's dipole. Melting eight pairs again in r²SCAN moved their mean barriers by up to 0.7 eV, and the standard errors leave that out.", "A stack has a gap if r²SCAN gives it over 0.3 eV at its one k-point. The others are averaged in, and the mean is unsound if they are the majority.", "By our own rule, a cell is partly crystallised if its cations' strongest Bragg peak is over half a perfect crystal's. Glassy ones have 0.15 to 0.4 of it, and some lie between.", "The hybrid's gaps of these glasses can miss those of real films by about 2 eV either way. Silica's is 9.9 eV against a measured 8.9 (Afanas'ev and Stesmans, 2000)."], "this_stack": {"electron_barrier_ev": 2.515, "hole_barrier_ev": 2.745, "r2scan_gap_at_one_k_point_ev": 0.971}, "mean_of_all_stacks": {"electron_barrier_ev": 2.788, "hole_barrier_ev": 2.473, "percent_with_a_gap": 80.0}, "partly_crystallised": false, "strongest_bragg_peak_of_the_cations": 0.199, "mean_atom_of_the_channel_faces": {"bonds_to_insulator_anions": 2.062, "bonds_to_insulator_cations": 0.0, "bonds_along_the_face": 0.0, "share_with_under_four_bonds": 0.0}, "largest_force_left_ev_angstrom": 0.085, "quench_ps": 14.4, "structure_from_learned_potential": {"lattice_angstrom": [[11.361, 0.0, 0.0], [0.0, 11.361, 0.0], [0.0, 0.0, 31.167]], "sites_fractional": [["Ge", 0.0145, 0.017, 0.4546], ["Ge", 0.2318, 0.2285, 0.4426], ["Ge", 0.9774, 0.4567, 0.4515], ["Ge", 0.2598, 0.7687, 0.4558], ["Ge", 0.469, 0.9796, 0.4487], ["Ge", 0.7544, 0.2703, 0.4495], ["Ge", 0.5294, 0.5197, 0.4677], ["Ge", 0.7478, 0.7211, 0.463], ["Ge", 0.1179, 0.3681, 0.403], ["Ge", 0.3729, 0.118, 0.4013], ["Ge", 0.1192, 0.8699, 0.4093], ["Ge", 0.3823, 0.6225, 0.4173], ["Ge", 0.6197, 0.391, 0.4097], ["Ge", 0.8682, 0.122, 0.4101], ["Ge", 0.6288, 0.8629, 0.4156], ["Ge", 0.8711, 0.613, 0.4111], ["Ge", 0.9914, 0.2419, 0.3621], ["Ge", 0.2421, 0.992, 0.3618], ["Ge", 0.9938, 0.7445, 0.3659], ["Ge", 0.2537, 0.5036, 0.3669], ["Ge", 0.502, 0.2547, 0.3644], ["Ge", 0.7448, 0.9933, 0.3668], ["Ge", 0.5007, 0.7454, 0.3673], ["Ge", 0.7479, 0.5007, 0.3629], ["Ge", 0.125, 0.125, 0.319], ["Ge", 0.375, 0.375, 0.319], ["Ge", 0.125, 0.625, 0.319], ["Ge", 0.375, 0.875, 0.319], ["Ge", 0.625, 0.125, 0.319], ["Ge", 0.875, 0.375, 0.319], ["Ge", 0.625, 0.625, 0.319], ["Ge", 0.875, 0.875, 0.319], ["Ge", 0.0, 0.0, 0.2734], ["Ge", 0.25, 0.25, 0.2734], ["Ge", 0.0, 0.5, 0.2734], ["Ge", 0.25, 0.75, 0.2734], ["Ge", 0.5, 0.0, 0.2734], ["Ge", 0.75, 0.25, 0.2734], ["Ge", 0.5, 0.5, 0.2734], ["Ge", 0.75, 0.75, 0.2734], ["Ge", 0.125, 0.375, 0.2278], ["Ge", 0.375, 0.125, 0.2278], ["Ge", 0.125, 0.875, 0.2278], ["Ge", 0.375, 0.625, 0.2278], ["Ge", 0.625, 0.375, 0.2278], ["Ge", 0.875, 0.125, 0.2278], ["Ge", 0.625, 0.875, 0.2278], ["Ge", 0.875, 0.625, 0.2278], ["Ge", 0.0, 0.25, 0.1823], ["Ge", 0.25, 0.0, 0.1823], ["Ge", 0.0, 0.75, 0.1823], ["Ge", 0.25, 0.5, 0.1823], ["Ge", 0.5, 0.25, 0.1823], ["Ge", 0.75, 0.0, 0.1823], ["Ge", 0.5, 0.75, 0.1823], ["Ge", 0.75, 0.5, 0.1823], ["Ge", 0.125, 0.125, 0.1367], ["Ge", 0.375, 0.375, 0.1367], ["Ge", 0.125, 0.625, 0.1367], ["Ge", 0.375, 0.875, 0.1367], ["Ge", 0.625, 0.125, 0.1367], ["Ge", 0.875, 0.375, 0.1367], ["Ge", 0.625, 0.625, 0.1367], ["Ge", 0.875, 0.875, 0.1367], ["Ge", 0.0022, 0.9984, 0.0869], ["Ge", 0.2539, 0.2486, 0.0896], ["Ge", 0.996, 0.5054, 0.0908], ["Ge", 0.2523, 0.7456, 0.0886], ["Ge", 0.5001, 0.9995, 0.0914], ["Ge", 0.7498, 0.2551, 0.091], ["Ge", 0.5026, 0.4982, 0.0874], ["Ge", 0.7573, 0.742, 0.0907], ["Ge", 0.1245, 0.3771, 0.0484], ["Ge", 0.3908, 0.1339, 0.0434], ["Ge", 0.1335, 0.8682, 0.0383], ["Ge", 0.3743, 0.6195, 0.0405], ["Ge", 0.6436, 0.3862, 0.0402], ["Ge", 0.8785, 0.1379, 0.0455], ["Ge", 0.6255, 0.8676, 0.0492], ["Ge", 0.907, 0.6545, 0.0425], ["Ge", 0.9916, 0.2771, 0.9991], ["Ge", 0.2931, 0.9823, 0.0004], ["Ge", 0.1066, 0.7471, 0.9701], ["Ge", 0.234, 0.4969, 0.9973], ["Ge", 0.5404, 0.2376, 0.9956], ["Ge", 0.7382, 0.0126, 0.0095], ["Ge", 0.5005, 0.7525, 0.9973], ["Ge", 0.7976, 0.5061, 0.9978], ["O", 0.4086, 0.8784, 0.984], ["O", 0.5197, 0.28, 0.9414], ["Lu", 0.1603, 0.654, 0.7257], ["O", 0.7763, 0.5633, 0.9442], ["O", 0.5376, 0.4285, 0.7797], ["O", 0.084, 0.1492, 0.8488], ["O", 0.5077, 0.7067, 0.6888], ["O", 0.5652, 0.1975, 0.573], ["Lu", 0.7793, 0.5701, 0.6058], ["O", 0.2749, 0.896, 0.5979], ["O", 0.136, 0.3019, 0.5471], ["Lu", 0.2206, 0.2021, 0.8087], ["O", 0.5347, 0.1565, 0.7158], ["Lu", 0.2663, 0.4234, 0.5349], ["O", 0.5879, 0.5643, 0.6004], ["Lu", 0.5533, 0.7249, 0.5698], ["Lu", 0.0967, 0.7998, 0.8733], ["O", 0.2213, 0.5244, 0.7722], ["Lu", 0.3773, 0.362, 0.9008], ["O", 0.9169, 0.1425, 0.7027], ["O", 0.4924, 0.8343, 0.8521], ["O", 0.6159, 0.6491, 0.8282], ["O", 0.2572, 0.8871, 0.8572], ["Lu", 0.608, 0.0551, 0.6191], ["O", 0.9374, 0.0566, 0.7772], ["O", 0.9314, 0.1923, 0.5632], ["Lu", 0.8622, 0.7911, 0.7806], ["Lu", 0.2581, 0.7252, 0.5708], ["Lu", 0.0146, 0.6693, 0.5292], ["O", 0.2052, 0.8223, 0.7578], ["Lu", 0.9272, 0.054, 0.8464], ["O", 0.2858, 0.4228, 0.9528], ["Lu", 0.2896, 0.1878, 0.6122], ["Lu", 0.7479, 0.1956, 0.5532], ["O", 0.1276, 0.1287, 0.4687], ["O", 0.3379, 0.9041, 0.4691], ["O", 0.2729, 0.0146, 0.9458], ["Si", 0.8586, 0.3743, 0.8503], ["O", 0.9124, 0.9313, 0.6288], ["Lu", 0.6732, 0.2774, 0.6918], ["Lu", 0.9647, 0.3827, 0.5585], ["O", 0.8299, 0.6383, 0.665], ["O", 0.2457, 0.2423, 0.6752], ["O", 0.503, 0.0431, 0.4984], ["O", 0.311, 0.1783, 0.8777], ["O", 0.2162, 0.7722, 0.9309], ["O", 0.9737, 0.3987, 0.8785], ["O", 0.6756, 0.8565, 0.7979], ["O", 0.113, 0.0928, 0.6112], ["Lu", 0.4208, 0.8637, 0.6523], ["O", 0.4706, 0.5039, 0.875], ["O", 0.0443, 0.4958, 0.5002], ["O", 0.634, 0.6314, 0.4893], ["O", 0.1131, 0.584, 0.9729], ["O", 0.0556, 0.808, 0.5714], ["O", 0.9347, 0.8535, 0.8376], ["O", 0.1254, 0.7162, 0.658], ["Lu", 0.5243, 0.2412, 0.7819], ["O", 0.6469, 0.1192, 0.9776], ["O", 0.0721, 0.6112, 0.8649], ["O", 0.2634, 0.3887, 0.8418], ["O", 0.0197, 0.967, 0.9023], ["Lu", 0.4488, 0.5584, 0.6573], ["Lu", 0.6433, 0.1454, 0.9071], ["O", 0.3173, 0.3072, 0.4797], ["O", 0.8512, 0.7546, 0.5044], ["O", 0.3044, 0.1148, 0.545], ["O", 0.7947, 0.3858, 0.7254], ["Lu", 0.8677, 0.8939, 0.5611], ["O", 0.2616, 0.9403, 0.6864], ["O", 0.9828, 0.7392, 0.933], ["O", 0.7421, 0.6475, 0.7554], ["O", 0.5557, 0.3908, 0.6586], ["Si", 0.1839, 0.9391, 0.7304], ["Lu", 0.1403, 0.1067, 0.9117], ["Lu", 0.5663, 0.3821, 0.591], ["Si", 0.4326, 0.1187, 0.8613], ["O", 0.4838, 0.444, 0.5141], ["O", 0.5177, 0.7116, 0.9425], ["Lu", 0.9501, 0.1842, 0.6343], ["O", 0.4195, 0.0759, 0.6415], ["O", 0.7755, 0.0346, 0.887], ["Lu", 0.8479, 0.8746, 0.9136], ["O", 0.7389, 0.4453, 0.8635], ["O", 0.1906, 0.5528, 0.5745], ["O", 0.1833, 0.7175, 0.5007], ["O", 0.8404, 0.2382, 0.837], ["Lu", 0.6236, 0.5922, 0.901], ["O", 0.2744, 0.518, 0.6777], ["O", 0.0875, 0.3054, 0.7734], ["O", 0.4931, 0.0341, 0.8966], ["O", 0.9503, 0.5656, 0.5801], ["O", 0.0556, 0.4931, 0.7028], ["O", 0.8284, 0.9178, 0.7246], ["O", 0.7456, 0.1902, 0.6368], ["Lu", 0.3593, 0.8769, 0.8007], ["O", 0.6647, 0.2261, 0.492], ["O", 0.6362, 0.9331, 0.672], ["O", 0.0497, 0.9489, 0.7104], ["Lu", 0.8853, 0.5502, 0.72], ["Lu", 0.6405, 0.0051, 0.7372], ["O", 0.5211, 0.9001, 0.5922], ["Lu", 0.3528, 0.1227, 0.708], ["O", 0.8884, 0.4379, 0.8023], ["Lu", 0.3913, 0.9467, 0.5454], ["O", 0.7069, 0.7736, 0.8834], ["O", 0.0591, 0.214, 0.9554], ["Lu", 0.5565, 0.7324, 0.7516], ["O", 0.9782, 0.9905, 0.5085], ["Lu", 0.0994, 0.5338, 0.6364], ["Lu", 0.3788, 0.8655, 0.9117], ["O", 0.4133, 0.076, 0.8121], ["Lu", 0.2073, 0.3779, 0.7223], ["O", 0.7066, 0.1801, 0.7608], ["Lu", 0.1051, 0.8952, 0.6329], ["O", 0.9084, 0.4005, 0.9757], ["O", 0.9889, 0.6804, 0.7538], ["O", 0.377, 0.3367, 0.5783], ["O", 0.2247, 0.0511, 0.7582], ["O", 0.5312, 0.2255, 0.8546], ["Lu", 0.0977, 0.4661, 0.822], ["O", 0.7476, 0.757, 0.5917], ["O", 0.7329, 0.0155, 0.5665], ["Lu", 0.1022, 0.1206, 0.5425], ["O", 0.407, 0.7597, 0.5306], ["Si", 0.6242, 0.7912, 0.8416], ["Si", 0.9327, 0.0195, 0.7277], ["Lu", 0.6991, 0.5034, 0.7969], ["Lu", 0.39, 0.5197, 0.811], ["O", 0.3454, 0.2688, 0.7578], ["O", 0.0025, 0.3611, 0.6252], ["Lu", 0.4574, 0.2207, 0.518], ["O", 0.873, 0.3538, 0.4754], ["O", 0.808, 0.9204, 0.9742], ["O", 0.7583, 0.389, 0.573], ["O", 0.4016, 0.6975, 0.6142], ["Lu", 0.787, 0.8236, 0.6581], ["Lu", 0.8919, 0.2568, 0.7662], ["O", 0.4827, 0.9094, 0.7449], ["O", 0.4049, 0.6922, 0.7844], ["Lu", 0.9771, 0.5436, 0.9223]]}, "structure_after_r2scan": {"lattice_angstrom": [[11.361, 0.0, 0.0], [0.0, 11.361, 0.0], [0.0, 0.0, 31.167]], "sites_fractional": [["Ge", 0.016, 0.0221, 0.4558], ["Ge", 0.232, 0.2316, 0.444], ["Ge", 0.9799, 0.4588, 0.4536], ["Ge", 0.2633, 0.7734, 0.4575], ["Ge", 0.4712, 0.9839, 0.4497], ["Ge", 0.7573, 0.2753, 0.4485], ["Ge", 0.5309, 0.5222, 0.4678], ["Ge", 0.7465, 0.7224, 0.4631], ["Ge", 0.1189, 0.3705, 0.4042], ["Ge", 0.3743, 0.1217, 0.4028], ["Ge", 0.122, 0.8736, 0.4109], ["Ge", 0.3828, 0.626, 0.4189], ["Ge", 0.6224, 0.3947, 0.4093], ["Ge", 0.8702, 0.1245, 0.4107], ["Ge", 0.6288, 0.8657, 0.4163], ["Ge", 0.874, 0.6154, 0.4125], ["Ge", 0.9935, 0.2441, 0.3622], ["Ge", 0.244, 0.9948, 0.3623], ["Ge", 0.9964, 0.7477, 0.3659], ["Ge", 0.2546, 0.5051, 0.3669], ["Ge", 0.5031, 0.2564, 0.3641], ["Ge", 0.7463, 0.9953, 0.3664], ["Ge", 0.5017, 0.7464, 0.3673], ["Ge", 0.7515, 0.504, 0.3625], ["Ge", 0.125, 0.125, 0.319], ["Ge", 0.375, 0.375, 0.319], ["Ge", 0.125, 0.625, 0.319], ["Ge", 0.375, 0.875, 0.319], ["Ge", 0.625, 0.125, 0.319], ["Ge", 0.875, 0.375, 0.319], ["Ge", 0.625, 0.625, 0.319], ["Ge", 0.875, 0.875, 0.319], ["Ge", 0.0, 0.0, 0.2734], ["Ge", 0.25, 0.25, 0.2734], ["Ge", 0.0, 0.5, 0.2734], ["Ge", 0.25, 0.75, 0.2734], ["Ge", 0.5, 0.0, 0.2734], ["Ge", 0.75, 0.25, 0.2734], ["Ge", 0.5, 0.5, 0.2734], ["Ge", 0.75, 0.75, 0.2734], ["Ge", 0.125, 0.375, 0.2278], ["Ge", 0.375, 0.125, 0.2278], ["Ge", 0.125, 0.875, 0.2278], ["Ge", 0.375, 0.625, 0.2278], ["Ge", 0.625, 0.375, 0.2278], ["Ge", 0.875, 0.125, 0.2278], ["Ge", 0.625, 0.875, 0.2278], ["Ge", 0.875, 0.625, 0.2278], ["Ge", 0.0, 0.25, 0.1823], ["Ge", 0.25, 0.0, 0.1823], ["Ge", 0.0, 0.75, 0.1823], ["Ge", 0.25, 0.5, 0.1823], ["Ge", 0.5, 0.25, 0.1823], ["Ge", 0.75, 0.0, 0.1823], ["Ge", 0.5, 0.75, 0.1823], ["Ge", 0.75, 0.5, 0.1823], ["Ge", 0.125, 0.125, 0.1367], ["Ge", 0.375, 0.375, 0.1367], ["Ge", 0.125, 0.625, 0.1367], ["Ge", 0.375, 0.875, 0.1367], ["Ge", 0.625, 0.125, 0.1367], ["Ge", 0.875, 0.375, 0.1367], ["Ge", 0.625, 0.625, 0.1367], ["Ge", 0.875, 0.875, 0.1367], ["Ge", 0.0012, 0.9983, 0.0884], ["Ge", 0.2541, 0.2484, 0.0912], ["Ge", 0.9949, 0.5068, 0.0919], ["Ge", 0.2522, 0.746, 0.0898], ["Ge", 0.4983, 0.9998, 0.0922], ["Ge", 0.75, 0.254, 0.0921], ["Ge", 0.5025, 0.4971, 0.0889], ["Ge", 0.7565, 0.7433, 0.0914], ["Ge", 0.1242, 0.3769, 0.0513], ["Ge", 0.3877, 0.1336, 0.0441], ["Ge", 0.1329, 0.8701, 0.0407], ["Ge", 0.3739, 0.6185, 0.0428], ["Ge", 0.6417, 0.3845, 0.042], ["Ge", 0.877, 0.1353, 0.0469], ["Ge", 0.6233, 0.8677, 0.0505], ["Ge", 0.9055, 0.6556, 0.0431], ["Ge", 0.9917, 0.2766, 0.0032], ["Ge", 0.291, 0.9815, 0.0028], ["Ge", 0.1023, 0.7468, 0.9746], ["Ge", 0.2324, 0.4968, 0.0008], ["Ge", 0.5388, 0.2364, 0.9986], ["Ge", 0.7355, 0.0113, 0.0114], ["Ge", 0.4972, 0.7532, 0.0003], ["Ge", 0.7959, 0.5052, 0.0016], ["O", 0.4071, 0.8794, 0.9878], ["O", 0.5169, 0.2815, 0.9451], ["Lu", 0.1613, 0.6618, 0.7284], ["O", 0.7715, 0.5585, 0.948], ["O", 0.536, 0.43, 0.784], ["O", 0.0817, 0.1494, 0.8517], ["O", 0.504, 0.7167, 0.6905], ["O", 0.5685, 0.2083, 0.5724], ["Lu", 0.7791, 0.5802, 0.6058], ["O", 0.2731, 0.9023, 0.599], ["O", 0.1398, 0.3082, 0.5541], ["Lu", 0.2162, 0.2064, 0.8106], ["O", 0.5309, 0.1655, 0.7185], ["Lu", 0.2648, 0.431, 0.5368], ["O", 0.5879, 0.5733, 0.601], ["Lu", 0.5528, 0.7334, 0.5696], ["Lu", 0.0943, 0.8012, 0.8773], ["O", 0.2179, 0.5315, 0.7764], ["Lu", 0.3729, 0.3636, 0.9033], ["O", 0.9185, 0.1523, 0.706], ["O", 0.4913, 0.8336, 0.8549], ["O", 0.6116, 0.6469, 0.83], ["O", 0.2564, 0.8834, 0.8609], ["Lu", 0.6066, 0.0683, 0.6197], ["O", 0.9332, 0.0564, 0.7797], ["O", 0.9305, 0.2007, 0.5646], ["Lu", 0.862, 0.8007, 0.7824], ["Lu", 0.2563, 0.7318, 0.5709], ["Lu", 0.0106, 0.6778, 0.5286], ["O", 0.2038, 0.8319, 0.76], ["Lu", 0.9237, 0.0568, 0.849], ["O", 0.2842, 0.4198, 0.9572], ["Lu", 0.2854, 0.2013, 0.6125], ["Lu", 0.7486, 0.2066, 0.5503], ["O", 0.1261, 0.1353, 0.4709], ["O", 0.3382, 0.9112, 0.4705], ["O", 0.2704, 0.013, 0.9485], ["Si", 0.8559, 0.3768, 0.8545], ["O", 0.91, 0.94, 0.63], ["Lu", 0.6669, 0.2906, 0.6959], ["Lu", 0.9651, 0.3905, 0.5609], ["O", 0.826, 0.6471, 0.666], ["O", 0.2439, 0.2556, 0.6765], ["O", 0.5048, 0.0496, 0.4993], ["O", 0.3058, 0.1805, 0.8823], ["O", 0.2132, 0.7733, 0.9364], ["O", 0.9676, 0.3982, 0.8847], ["O", 0.6781, 0.8573, 0.8021], ["O", 0.1096, 0.0994, 0.6133], ["Lu", 0.4194, 0.8743, 0.6514], ["O", 0.4633, 0.5091, 0.8793], ["O", 0.0464, 0.4988, 0.5028], ["O", 0.6332, 0.6341, 0.4901], ["O", 0.1111, 0.5845, 0.9778], ["O", 0.053, 0.8126, 0.5725], ["O", 0.9298, 0.8529, 0.8419], ["O", 0.12, 0.7254, 0.6616], ["Lu", 0.5197, 0.2442, 0.7856], ["O", 0.6442, 0.1188, 0.9804], ["O", 0.0674, 0.6123, 0.8702], ["O", 0.2598, 0.3918, 0.8453], ["O", 0.0156, 0.9681, 0.9058], ["Lu", 0.4447, 0.5696, 0.6582], ["Lu", 0.6391, 0.146, 0.9093], ["O", 0.3105, 0.3124, 0.4824], ["O", 0.8458, 0.761, 0.5054], ["O", 0.3046, 0.1231, 0.5465], ["O", 0.7842, 0.401, 0.7336], ["Lu", 0.8651, 0.9029, 0.5621], ["O", 0.2628, 0.9487, 0.6882], ["O", 0.9783, 0.7407, 0.9384], ["O", 0.7428, 0.6556, 0.7581], ["O", 0.5541, 0.4036, 0.6613], ["Si", 0.1832, 0.9477, 0.7316], ["Lu", 0.1379, 0.1071, 0.9146], ["Lu", 0.5669, 0.39, 0.5932], ["Si", 0.4258, 0.1201, 0.865], ["O", 0.4868, 0.4438, 0.5137], ["O", 0.5157, 0.7113, 0.9462], ["Lu", 0.9438, 0.1912, 0.6359], ["O", 0.4176, 0.089, 0.6422], ["O", 0.7726, 0.0358, 0.8909], ["Lu", 0.8434, 0.8734, 0.9152], ["O", 0.7342, 0.4471, 0.866], ["O", 0.1947, 0.5585, 0.5789], ["O", 0.1827, 0.7214, 0.5017], ["O", 0.838, 0.2404, 0.8406], ["Lu", 0.6219, 0.5902, 0.9023], ["O", 0.2738, 0.5318, 0.6829], ["O", 0.0841, 0.3111, 0.7765], ["O", 0.487, 0.0345, 0.9], ["O", 0.9519, 0.5754, 0.5813], ["O", 0.0541, 0.5004, 0.7051], ["O", 0.8254, 0.9263, 0.7251], ["O", 0.7403, 0.1997, 0.643], ["Lu", 0.3576, 0.88, 0.8031], ["O", 0.6635, 0.2309, 0.4901], ["O", 0.6297, 0.9416, 0.6727], ["O", 0.0484, 0.9563, 0.7121], ["Lu", 0.8839, 0.5608, 0.721], ["Lu", 0.6383, 0.0141, 0.7374], ["O", 0.5205, 0.9109, 0.5919], ["Lu", 0.3493, 0.1336, 0.7083], ["O", 0.8914, 0.4408, 0.8077], ["Lu", 0.3893, 0.9551, 0.5453], ["O", 0.7028, 0.7695, 0.8865], ["O", 0.0589, 0.2123, 0.9599], ["Lu", 0.556, 0.7381, 0.7532], ["O", 0.9771, 0.9967, 0.5098], ["Lu", 0.0943, 0.5457, 0.6381], ["Lu", 0.3788, 0.8643, 0.9145], ["O", 0.4043, 0.0783, 0.8161], ["Lu", 0.2048, 0.3863, 0.7247], ["O", 0.703, 0.1875, 0.7646], ["Lu", 0.1024, 0.9022, 0.6334], ["O", 0.908, 0.4004, 0.9811], ["O", 0.9879, 0.6862, 0.7567], ["O", 0.3787, 0.348, 0.5805], ["O", 0.221, 0.0613, 0.7591], ["O", 0.5236, 0.2278, 0.8586], ["Lu", 0.095, 0.4714, 0.8248], ["O", 0.7457, 0.7676, 0.5924], ["O", 0.7362, 0.0296, 0.5691], ["Lu", 0.1015, 0.1281, 0.5444], ["O", 0.4057, 0.7657, 0.5305], ["Si", 0.6224, 0.7884, 0.8438], ["Si", 0.9313, 0.0264, 0.7293], ["Lu", 0.7019, 0.5038, 0.7966], ["Lu", 0.3898, 0.524, 0.8137], ["O", 0.3423, 0.2761, 0.7605], ["O", 0.9935, 0.3703, 0.6284], ["Lu", 0.459, 0.2294, 0.5175], ["O", 0.8734, 0.3571, 0.4771], ["O", 0.8027, 0.9163, 0.9767], ["O", 0.7595, 0.3961, 0.5745], ["O", 0.4015, 0.7073, 0.6147], ["Lu", 0.7827, 0.8334, 0.6588], ["Lu", 0.8883, 0.2629, 0.7695], ["O", 0.4873, 0.9153, 0.7504], ["O", 0.4034, 0.6961, 0.7858], ["Lu", 0.9736, 0.5449, 0.9268]]}, "definitions": "The barrier for holes is the channel's valence edge less the insulator's, and that for electrons is the insulator's conduction edge less the channel's. By our own rule, the glass's valence edge passes over one filled level for every 20 anions, which in oxides usually puts it 0.2 to 0.7 eV under the highest, and with nitrogen can put it further. Its conduction edge passes over up to as many empty levels that are spread over fewer than ten atoms.", "run_times": ["r²SCAN and HSE06 on the channel's crystal in our DFT code (8 atoms): 44 s on 16 vCPUs (Intel Xeon).", "melt, quench and vibrations of the glass with PET-MAD, 6 runs (102 atoms): 2,100 to 2,197 s each on 4 vCPUs (AMD EPYC).", "r²SCAN relaxation of the glass in our DFT code, 6 runs (102 atoms): 210 to 1,377 s each on 16 vCPUs (AMD EPYC, Intel Xeon).", "levels of the glass in our DFT code, once with HSE06 and twice with dielectric-dependent PBE0, 6 runs (102 atoms): 785 to 1,165 s each on 16 vCPUs (AMD EPYC, Intel Xeon).", "melt and quench of the insulator on the channel with PET-MAD, 10 runs (229 atoms): 571 to 1,456 s each on 16 vCPUs (AMD EPYC, Intel Xeon).", "r²SCAN relaxation of the stack in our DFT code, 10 runs (229 atoms): 419 to 1,132 s each on 16 vCPUs (Intel Xeon)."]}